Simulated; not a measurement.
{"formula": "Pb2O(SO4)", "space_group": "C2/m", "property": "spin–orbit splittings at the band edges", "method": {"name": "r²SCAN with spin–orbit coupling", "program": "dft", "known_error": "In our tests on 11 semiconductors with no atom heavier than tellurium, r²SCAN's split-off energies were typically 5% under the measured ones (in Carrier and Wei, arXiv:cond-mat/0403409), while its gaps are usually too narrow, and its spin splittings have had only one test against measurement (Sakano et al., arXiv:1205.3005)."}, "notes": ["The bands, and so the gap, were made self-consistent with spin–orbit coupling, with no atom moved.", "The crystal has an inversion, which with time reversal keeps every level twofold, so no band's spins are split.", "Coordinates of k are in the reciprocal axes of the conventional cell.", "The remaining notes are on the crystal's structure and ground state.", "The gap in r²SCAN is typically 20 to 30% too narrow, by our tests.", "With spin–orbit coupling a gap in r²SCAN is usually too narrow, so it needn't be nearer the real one than the gap without."], "values": {"r²SCAN_gap_without_the_coupling_eV": 3.61, "r²SCAN_gap_with_the_coupling_eV": 3.45, "valence_top_at": "near k = (0.97, 0.36, −0.49)", "conduction_bottom_at": "zone-boundary point k = (1, 0, −0.5)", "valence_spin_splitting_meV": 0, "valence_spin_splitting_coefficient_α_eV_Å": 0, "conduction_spin_splitting_meV": 0, "conduction_spin_splitting_coefficient_α_eV_Å": 0}, "structure": {"cell": {"a": 13.809, "b": 5.704, "c": 7.077, "beta": 115.48}, "sites": [["Pb", "4i", 0.0265, 0, 0.2723], ["Pb", "4i", 0.3538, 0, 0.8957], ["S", "4i", 0.3315, 0, 0.3418], ["O", "4g", 0, 0.2471, 0], ["O", "4i", 0.2146, 0, 0.2871], ["O", "4i", 0.3946, 0, 0.5722], ["O", "8j", 0.1429, 0.2882, 0.7504]], "relaxed_in": "r²SCAN", "starting_structure": "a measured one from the Crystallography Open Database"}, "ground_state": {"method": "r²SCAN", "program": "dft", "energy_above_hull_meV_per_atom": 0, "magnetic_order": "none"}, "notes_on_the_results": {"notes": ["Without the coupling, neither edge is a threefold level that lies clear of the other bands, so no split-off energy is given."]}, "run_times": {"this_property": ["r²SCAN+SOC single point with band energies (16 atoms, 48 k-points, with a search for the band edges over many further k-points): 16 s on 16 vCPUs (AMD EPYC)."]}}